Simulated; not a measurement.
{"formula": "BaTi5O11", "space_group": "P2_1/c", "property": "relaxed structure and ground state", "method": {"name": "PBE0", "program": "dft", "in_general": "The crystal is relaxed with density functional theory in a plane-wave PAW code, using PBE0, a hybrid functional with a quarter of exact exchange, with spin. DFT starts from a learned potential's guess (PET-MAD or PET-OMat) where that lies near the starting structure, and from the starting structure too where the guess goes far. A few collinear magnetic orders are tried wherever a moment survives, and the relaxation keeps the starting symmetry unless such an order lowers it. All this is at 0 K, for perfectly ordered crystals, without zero-point energy, spin–orbit coupling, a Hubbard U or long-range dispersion forces. Here r²SCAN relaxes each crystal first and searches its magnetic orders. PBE0 then relaxes it again on a coarser k-mesh, and its energy is corrected to the usual mesh by the change that r²SCAN shows between the two. In HSE06, where we tested it, that leaves an error of about 2 meV per atom in an insulator, and up to 20 in a metal. Where both functionals give a crystal no moments and a gap of over 0.15 eV, and r²SCAN shows that the coarser mesh displaces its structure, that is corrected in the same way."}, "values": {"volume_Å3_per_atom": 11.78, "density_g_per_cm3": 4.58, "band_gap_eV": 5.13, "least_direct_gap_eV": 5.13, "magnetic_order": "none"}, "structure": {"cell": {"a": 7.526, "b": 14.056, "c": 9.933, "beta": 130.31}, "sites": [["Ba", "4e", 0.0375, 0.0815, 0.2392], ["Ti", "4e", 0.0257, 0.661, 0.6571], ["Ti", "4e", 0.2385, 0.176, 0.6891], ["Ti", "4e", 0.2974, 0.6613, 0.0528], ["Ti", "4e", 0.475, 0.5098, 0.7294], ["Ti", "4e", 0.4893, 0.174, 0.0691], ["O", "4e", 0.0213, 0.6046, 0.8413], ["O", "4e", 0.0123, 0.7473, 0.0076], ["O", "4e", 0.2111, 0.5716, 0.6715], ["O", "4e", 0.2339, 0.239, 0.8699], ["O", "4e", 0.2468, 0.0871, 0.0236], ["O", "4e", 0.2688, 0.7405, 0.8761], ["O", "4e", 0.2824, 0.0831, 0.5861], ["O", "4e", 0.3016, 0.591, 0.2299], ["O", "4e", 0.4788, 0.2409, 0.2416], ["O", "4e", 0.4988, 0.0986, 0.9115], ["O", "4e", 0.5066, 0.5744, 0.1086]], "relaxed_in": "PBE0", "starting_structure": "a measured one from the Crystallography Open Database", "before_relaxation": {"space_group": "P2_1/c", "cell": {"a": 7.52, "b": 14.02, "c": 9.933, "beta": 130.18}, "sites": [["Ba", "4e", 0.0321, 0.0826, 0.2329], ["Ti", "4e", 0.0246, 0.6621, 0.6569], ["Ti", "4e", 0.238, 0.1732, 0.6899], ["Ti", "4e", 0.2952, 0.6615, 0.0509], ["Ti", "4e", 0.4775, 0.5087, 0.7308], ["Ti", "4e", 0.4879, 0.1755, 0.0722], ["O", "4e", 0.008, 0.6048, 0.8369], ["O", "4e", 0.0165, 0.7495, 0.0032], ["O", "4e", 0.2071, 0.5734, 0.6672], ["O", "4e", 0.2311, 0.2406, 0.872], ["O", "4e", 0.2501, 0.0863, 0.0269], ["O", "4e", 0.2636, 0.7419, 0.8723], ["O", "4e", 0.2767, 0.0854, 0.5824], ["O", "4e", 0.2968, 0.5913, 0.2313], ["O", "4e", 0.4791, 0.2406, 0.2462], ["O", "4e", 0.4925, 0.0975, 0.9101], ["O", "4e", 0.4975, 0.5753, 0.1025]]}}, "measured": ["Measured at an unlisted temperature: a = 7.520 Å, b = 14.020 Å, c = 9.933 Å and β = 130.18° (Tillmanns, Acta Crystallographica B 25, 1444, 1969; COD 2107200). The relaxed volume is 0.1% larger. In the measured cell, the relaxed fractional coordinates put every atom within 0.08 Å of its measured place."], "notes_on_the_results": {"notes": ["Relaxed BaTi₅O₁₁: space group P2_1/c, 68 atoms in the primitive cell, 11.78 Å³ per atom, 4.58 g/cm³", "Neighbours: Ba has 11 O at 2.66 to 3.28 Å [1 more O at 3.38 Å]. Ti1, Ti2, Ti4 and Ti5 have 6 O at 1.81 to 2.11 Å [TiO₆ octahedron, uneven bonds, angles 76 to 103°]. Ti3 has 6 O (5 at 1.77 to 2.00 and 1 at 2.24 Å) [TiO₆ octahedron, uneven bonds, angles 78 to 103°]. O1, O4, O6 and O8 have 3 Ti at 1.88 to 2.10 Å and 1 Ba at 2.76 to 3.08 Å. O2 has 3 Ti (1 at 1.90, 1 at 1.92 and 1 at 2.24 Å, the nearest two 132° apart) and 1 Ba at 3.28 Å. O3 has 2 Ti at 1.81 and 1.89 Å (162° apart) and 2 Ba at 2.81 and 3.21 Å. O5 and O10 have 3 Ti at 1.93 to 2.11 Å and 1 Ba at 3.13 to 3.16 Å. O7 and O11 have 2 Ti at 1.77 to 1.93 Å (105° apart) and 1 Ba at 2.66 to 2.71 Å. O9 has 3 Ti (1 at 1.92, 1 at 1.95 and 1 at 2.00 Å). The shortest Ti–Ti distance is 2.92 Å and Ba–Ti 3.49 Å.", "Formation energy: −3.253 eV per atom, from bcc Ba (space group Im-3m), ω-Ti (space group P6/mmm; PBE0 puts this form 12 meV per atom lower than hcp Ti) and O₂ molecules.", "Magnetism: no moments.", "r²SCAN had relaxed the crystal to 11.86 Å³ per atom.", "Band gap (PBE0): 5.13 eV, direct, at the zone-boundary point k = (0.5, 0, 0). On this structure r²SCAN's gap is 3.22 eV, and direct. Here k is in the reciprocal axes of the conventional cell."]}, "run_times": {"this_calculation": ["The learned potential PET-MAD, first guess at the structure, which DFT may not use (68 atoms): 26 s on 4 vCPUs (AMD EPYC).", "r²SCAN single point, 3 runs (68 atoms): from 23 s to 34 s (both of those: 48 k-points) on 16 vCPUs (AMD EPYC), summing to 84 s.", "r²SCAN single point (68 atoms, 4 k-points): 18 s on 4 vCPUs (AMD EPYC).", "r²SCAN relaxation (68 atoms, 12 k-points, 7 steps): 28 s on 16 vCPUs (AMD EPYC).", "PBE0 relaxation (68 atoms, 4 k-points, 6 steps): 2.1 min on 16 vCPUs (AMD EPYC).", "r²SCAN single point with band energies, 2 runs (68 atoms, 12 k-points): 18 s (bands at 5 k-points) and 52 s (bands at 46 k-points) on 16 vCPUs (AMD EPYC).", "PBE0 single point (68 atoms, 8 k-points): 55 s on 32 vCPUs (AMD EPYC).", "Together these used 1.9 vCPU-hours."]}}